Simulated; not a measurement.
{"formula": "La5Ga2Sn", "space_group": "I4/mcm", "property": "electric field gradients and quadrupole couplings", "method": {"name": "r²SCAN", "program": "dft", "known_error": "These runs use the DFT code's usual PAW data, as the ground state did."}, "notes": ["The gradients are for atoms at rest. Vzz is the tensor's principal value of largest size. A coupling is the size of eQVzz/h, for the isotope's tabulated quadrupole moment Q (Stone, IAEA, INDC(NDS)-0833, 2021). A site's number counts its element's sites in the structure's order.", "Spin–orbit coupling is left out, which can move the gradients at and beside Sn. In our tests it moved some heavy elements' by next to nothing, and Bi's in Bi₂Se₃ by over half.", "The gradients are those of the magnetic state, whose order, uneven filling of the orbitals or slight distortion can give a site a gradient or an asymmetry that the structure's symmetry forbids. Where it makes a site's atoms differ, the largest is given. An NQR line leaves out the hyperfine field of that order, which would split it.", "The remaining notes are on the crystal's structure and ground state.", "r²SCAN can give a metal moments that are too large, or that the real one lacks, and can choose the wrong order."], "caution": "Some of these results are doubtful; see the notes after them.", "values": {"sites": {"La1": {"Vzz_1e21_V_per_m2": 7.17, "asymmetry": 0.0, "isotope": "139La", "quadrupole_coupling_size_MHz": 35.7, "highest_NQR_line_MHz": 7.66}, "La2": {"Vzz_1e21_V_per_m2": 8.82, "asymmetry": 0.19, "isotope": "139La", "quadrupole_coupling_size_MHz": 43.9, "highest_NQR_line_MHz": 9.38}, "Ga": {"Vzz_1e21_V_per_m2": 4.7, "asymmetry": 0.67, "Vzz_axis": "at right angles to c (towards a neighbouring Ga)", "isotope": "69Ga", "quadrupole_coupling_size_MHz": 19.4, "highest_NQR_line_MHz": 10.4}, "Sn": {"Vzz_1e21_V_per_m2": -3.43, "asymmetry": 0.0}}}, "structure": {"cell": {"a": 8.451, "c": 14.017}, "sites": [["La", "4c", 0, 0, 0], ["La", "16l", 0.1694, 0.6694, 0.1453], ["Ga", "8h", 0.3776, 0.8776, 0], ["Sn", "4a", 0, 0, 0.25]], "relaxed_in": "r²SCAN", "starting_structure": "a calculated one from the Alexandria database"}, "ground_state": {"method": "r²SCAN", "program": "dft", "energy_above_hull_meV_per_atom": 0, "magnetic_order": "ferromagnetic"}, "notes_on_the_results": {"notes": ["At La1, La2 and Sn, a coarser mesh of k-points may change the gradient by up to a quarter, or by 0.04 × 10²¹ V/m² where it is small."]}, "run_times": {"this_property": ["r²SCAN single point with electric field gradients (16 atoms, 432 k-points, spin-polarised): 4.8 min on 16 vCPUs (Intel Xeon).", "r²SCAN single point with electric field gradients on a coarser k-mesh as a check (16 atoms, 200 k-points, spin-polarised): 7.5 min on 4 vCPUs (Intel Xeon).", "Together these used 1.8 vCPU-hours."]}}